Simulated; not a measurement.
{"formula": "SrAs2O6", "space_group": "P-31m", "property": "band gap", "method": {"name": "HSE06, without phonons or spin–orbit coupling, but for the values that name the coupling", "program": "dft"}, "notes": ["HSE06's band edges were sought on its k-mesh, at points where the ground state's bands lie at or near their edges, and where its own levels pointed to a narrower gap. So a place that symmetry doesn't fix is usually taken from those bands, and is only rough.", "Coordinates of k are in the reciprocal axes of the conventional cell."], "structure": {"cell": {"a": 4.871, "c": 5.46}, "sites": [["Sr", "1a", 0, 0, 0], ["As", "2d", "1/3", "2/3", 0.5], ["O", "6k", 0.3829, 0, 0.31]], "relaxed_in": "r²SCAN", "starting_structure": "a calculated one from the Materials Project"}, "values": {"band_gap_eV": 5.6, "gap_type": "indirect", "valence_top_at": "near k = (0.19, 0.16, 0.03)", "conduction_bottom_at": "Γ", "least_direct_gap_eV": 5.87, "least_direct_gap_at": "near k = (0.04, 0, 0)", "band_gap_with_spin_orbit_eV": 5.6}, "ground_state": {"method": "r²SCAN", "program": "dft", "energy_above_hull_meV_per_atom": 0, "band_gap_eV": 4.4, "magnetic_order": "none"}, "notes_on_the_results": {"notes": ["Spin–orbit coupling doesn't change the gap in r²SCAN on this structure, and so is taken not to change HSE06's."], "on_the_method": {"known_error": "In our tests on crystals other than halides to which it gave 4 to 6 eV, HSE06 missed 14 measured band gaps by 0.4 eV on average, nearly always too narrow, and 28 edges of absorption by as much, either way."}}, "run_times": {"this_property": ["HSE06 single point with band energies (9 atoms, 4×4×4 k-mesh, bands at 5 k-points): 27 s on 16 vCPUs (AMD EPYC).", "r²SCAN+SOC single point with band energies (9 atoms, 96 k-points, with a search for the band edges): 40 s on 16 vCPUs (Intel Xeon).", "Together these used 18 vCPU-minutes.", "Of these, the runs added for a study of the band edges with spin–orbit coupling used 11 vCPU-minutes."]}}